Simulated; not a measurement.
{"series": "Al(N(CH3)2)(hfac)* → Al(N(CH3)2)* + hfac* (hfac is hexafluoroacetylacetonate, C5HO2F6), on the clean faces of conductors", "what_changes": "the face", "about": "These values are gathered from the members' own records, and the series may have further members that aren't given here. A pair of members is compared in the methods that have both. The methods disagree on it if two put it in opposite orders, each by more than any stated margin, and it's otherwise too close to tell if one is within that margin. Signs are counted likewise. A percentage is null where the mean size is within the margin. Agreement between methods doesn't show that they're right.", "quantities": [{"quantity": "the reaction's energy, in eV", "methods_and_checks": ["Plane-wave PAW DFT. rev-vdW-DF2 made the structures and vibrations, from starts that learned potentials proposed, and r²SCAN+rVV10, optB88-vdW and RPBE are single points on those structures. optB88-vdW is close kin to rev-vdW-DF2, so their agreement shows little, and RPBE has no dispersion, so it binds large fragments too weakly. A star marks what is adsorbed. Each fragment is alone in its cell on a clean face, where a film that grows is crowded and rough. Energies are electronic, with no zero-point energy unless they say so. Against 9 binding energies of H, O and small molecules on Ru, Rh and Ir, derived from measurements, the mean absolute error was 0.33 eV (29% of the mean size) in rev-vdW-DF2, 0.49 (43%) in r²SCAN+rVV10, 0.33 (29%) in optB88-vdW and 0.29 (25%) in RPBE. In rev-vdW-DF2, all of them were too strong. RPBE's error is mostly that of NH₃ and two alkanes, which it binds too weakly or not at all. In rev-vdW-DF2, 7 differences between them of over 0.2 eV (0.61 on average) were 25% off, and 100% had the right sign. So rev-vdW-DF2 missed our pass mark (0.2 eV and 25%, with differences under 50% off and 85% right in sign). Trends between faces are barely tested. No measured case had a halogen, a precursor or a large ligand, or was on Mo or a compound. In all 26 whole reactions that were checked against tabulated enthalpies (of metal halides, carbonyls and RuO₄), all four methods put the way from the gaseous precursor to the film too far uphill, by a mean 1.6 to 1.9 eV a molecule (47% to 57% of the mean size). Their spread doesn't show this error, and how it's shared among the steps is unknown."], "members": [{"member": "η₂-CuAl(001)", "rev-vdW-DF2": 0.81, "r²SCAN+rVV10": 1.1, "optB88-vdW": 0.75, "RPBE": 0.58}, {"member": "θ-CuAl₂(001)", "note": "hfac* moves an atom of the slab by 0.89 Å, so it doesn't simply lie on the face as that was cut.", "rev-vdW-DF2": 0.3, "r²SCAN+rVV10": 0.5, "optB88-vdW": 0.28, "RPBE": 0.51}, {"member": "θ-CuAl₂(101)", "note": "hfac* moves an atom of the slab by 0.81 Å, so it doesn't simply lie on the face as that was cut.", "rev-vdW-DF2": 1.05, "r²SCAN+rVV10": 1.03, "optB88-vdW": 1.18, "RPBE": 1.44}], "agreement": {"margin": 0.05, "all methods but RPBE": {"on_each_member's_sign": {"agree": 3, "disagree": 0}, "on_each_pair's_order": {"agree": 2, "disagree": 1}}, "all methods": {"on_each_member's_sign": {"agree": 3, "disagree": 0}, "on_each_pair's_order": {"agree": 2, "disagree": 1}}, "r²SCAN+rVV10 against rev-vdW-DF2": {"on_each_member's_sign": {"agree": 3, "disagree": 0}, "on_each_pair's_order": {"agree": 2, "disagree": 1}, "mean_difference": 0.157, "mean_absolute_difference_as_percent_of_the_mean_size": 23.6, "mean_absolute_difference_in_changes_between_members_as_percent_of_their_mean_size": 41.3}, "optB88-vdW against rev-vdW-DF2": {"on_each_member's_sign": {"agree": 3, "disagree": 0}, "on_each_pair's_order": {"agree": 3, "disagree": 0}, "mean_difference": 0.0167, "mean_absolute_difference_as_percent_of_the_mean_size": 9.7, "mean_absolute_difference_in_changes_between_members_as_percent_of_their_mean_size": 25.3}, "RPBE against rev-vdW-DF2": {"on_each_member's_sign": {"agree": 3, "disagree": 0}, "on_each_pair's_order": {"agree": 3, "disagree": 0}, "mean_difference": 0.123, "mean_absolute_difference_as_percent_of_the_mean_size": 38.4, "mean_absolute_difference_in_changes_between_members_as_percent_of_their_mean_size": 82.7}}}, {"quantity": "the barrier, as the rise from the reactants to the highest of them, the top and the products, in eV", "methods_and_checks": ["Plane-wave PAW DFT. rev-vdW-DF2 made the structures and vibrations, from starts that learned potentials proposed, and r²SCAN+rVV10, optB88-vdW and RPBE are single points on those structures. optB88-vdW is close kin to rev-vdW-DF2, so their agreement shows little, and RPBE has no dispersion, so it binds large fragments too weakly. A star marks what is adsorbed. Each fragment is alone in its cell on a clean face, where a film that grows is crowded and rough. Energies are electronic, with no zero-point energy unless they say so. Against 15 barriers of small molecules on Ru, Rh, Ir and NiAl, derived from measurements (three are those of functionals that match molecular beams, one of them RPBE), the mean absolute error was 0.41 eV (46% of the mean size) in rev-vdW-DF2, 0.50 (55%) in r²SCAN+rVV10, 0.35 (39%) in optB88-vdW and 0.16 (18%) in RPBE. On average rev-vdW-DF2 put the 7 from the gas 0.56 eV (77%) too low, the 5 splittings on the surface 0.29 eV (31%) too low and the 3 recombinations 0.28 eV (22%) too high. In rev-vdW-DF2, 29 differences between them of over 0.2 eV (0.87 on average) were 58% off, and 86% had the right sign. So rev-vdW-DF2 missed our pass mark (0.2 eV and 25%, with differences under 50% off and 85% right in sign). RPBE met it. Trends between faces are barely tested. No measured case had a halogen, a precursor or a large ligand, or was on Mo or a silicide. In all 26 whole reactions that were checked against tabulated enthalpies (of metal halides, carbonyls and RuO₄), all four methods put the way from the gaseous precursor to the film too far uphill, by a mean 1.6 to 1.9 eV a molecule (47% to 57% of the mean size). Their spread doesn't show this error, and how it's shared among the steps is unknown."], "members": [{"member": "η₂-CuAl(001)", "rev-vdW-DF2": 1.5, "r²SCAN+rVV10": 1.89, "optB88-vdW": 1.38, "RPBE": 1.44}, {"member": "θ-CuAl₂(001)", "note": "hfac* moves an atom of the slab by 0.89 Å, so it doesn't simply lie on the face as that was cut. ", "rev-vdW-DF2": 1.02, "r²SCAN+rVV10": 1.25, "optB88-vdW": 0.97, "RPBE": 1.38}, {"member": "θ-CuAl₂(101)", "note": "hfac* moves an atom of the slab by 0.81 Å, so it doesn't simply lie on the face as that was cut. The top moves an atom of the slab by 0.94 Å, so it doesn't simply lie on the face as that was cut. ", "rev-vdW-DF2": 1.69, "r²SCAN+rVV10": 1.85, "optB88-vdW": 1.74, "RPBE": 1.44}], "agreement": {"margin": 0.05, "all methods but RPBE": {"on_each_member's_sign": {"agree": 3, "disagree": 0}, "on_each_pair's_order": {"agree": 2, "disagree": 0, "too_close_to_tell": 1}}, "all methods": {"on_each_member's_sign": {"agree": 3, "disagree": 0}, "on_each_pair's_order": {"agree": 2, "disagree": 0, "too_close_to_tell": 1}}, "r²SCAN+rVV10 against rev-vdW-DF2": {"on_each_member's_sign": {"agree": 3, "disagree": 0}, "on_each_pair's_order": {"agree": 2, "disagree": 0, "too_close_to_tell": 1}, "mean_difference": 0.26, "mean_absolute_difference_as_percent_of_the_mean_size": 18.5, "mean_absolute_difference_in_changes_between_members_as_percent_of_their_mean_size": 34.3}, "optB88-vdW against rev-vdW-DF2": {"on_each_member's_sign": {"agree": 3, "disagree": 0}, "on_each_pair's_order": {"agree": 3, "disagree": 0}, "mean_difference": -0.04, "mean_absolute_difference_as_percent_of_the_mean_size": 5.2, "mean_absolute_difference_in_changes_between_members_as_percent_of_their_mean_size": 25.4}, "RPBE against rev-vdW-DF2": {"on_each_member's_sign": {"agree": 3, "disagree": 0}, "on_each_pair's_order": {"agree": 2, "disagree": 0, "too_close_to_tell": 1}, "mean_difference": 0.0167, "mean_absolute_difference_as_percent_of_the_mean_size": 15.9, "mean_absolute_difference_in_changes_between_members_as_percent_of_their_mean_size": 91.0}}}]}